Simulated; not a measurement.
{"formula": "FeGaO3", "space_group": "Pna2_1", "property": "surface energy and band edges", "of": {"face": "(1 1 2)", "terminations": ["O, with Ga at 0.38 Å, O (out of 3 O) at 0.48 Å and FeO at 0.66 Å beneath it as cut", "2 O (out of 3 O), with Ga at 0.31 Å, GaO at 0.43 Å and 2 O at 0.65 Å beneath it as cut"]}, "method": {"name": "r²SCAN+U (U = 2.5 eV on Fe) on a slab", "program": "dft"}, "notes": ["The cut isn't flat, but goes round some atoms.", "The cut breaks 10.0 Fe–O (1.88 to 2.35 Å) and 7.7 Ga–O (1.82 to 2.03 Å) bonds per nm², for the two new faces together.", "The slab's two sides differ, so its energy and stress are their means, and any pair of numbers is in the order of the terminations.", "With a U, the d or f electrons at a face may have several states, and no other was sought.", "The slab is bare and stoichiometric. A learned potential (PET-OMat) chose its cut.", "The remaining notes are on the crystal's structure and ground state.", "In our tests on oxides, the gap in r²SCAN with a U missed measured ones by 0.5 eV on average, and was about as often too wide as too narrow.", "r²SCAN+U can choose the wrong magnetic order, or give one to a crystal that really has none."], "caution": "Some of these results are doubtful; see the notes after them.", "values": {"mean_surface_energy_J_per_m2": null, "ionisation_energy_eV": null, "electron_affinity_eV": null}, "structure": {"cell": {"a": 5.088, "b": 8.731, "c": 9.418}, "sites": [["Fe", "4a", 0.1717, 0.0318, 0], ["Fe", "4a", 0.1859, 0.3476, 0.2134], ["Ga", "4a", 0.1733, 0.3472, 0.7957], ["Ga", "4a", 0.1835, 0.6612, 0.9887], ["O", "4a", 0.0124, 0.1693, 0.8563], ["O", "4a", 0.0143, 0.4885, 0.3647], ["O", "4a", 0.0184, 0.8219, 0.872], ["O", "4a", 0.1544, 0.3376, 0.5986], ["O", "4a", 0.159, 0.6685, 0.6239], ["O", "4a", 0.1591, 0.0004, 0.5948]], "relaxed_in": "r²SCAN+U (U = 2.5 eV on Fe)", "starting_structure": "a calculated one from the Materials Project", "slab": {"atoms": 240, "thickness_A": 19.3, "surface_cell": {"a": 10.11, "b": 13.81, "gamma": 111.1}}}, "ground_state": {"method": "r²SCAN+U", "program": "dft", "energy_above_hull_meV_per_atom": 10, "magnetic_order": "ferrimagnetic"}, "notes_on_the_results": {"notes": ["Those differ slightly, which adds to the error of any difference between the runs, and can by itself fail a check.", "As cut, the slab has an electric field inside, from a polar cut or from charge that passes between its sides, and it wasn't relaxed. Another termination of this face needn't have one. Such a field tilts a slab's levels, and makes its energy depend on its thickness. So its figures are unreliable, and none is given as a value.", "The remaining notes are on the crystal's structure and ground state.", "Its opposed Fe moments are equal, as in an antiferromagnet, and it counts as ferrimagnetic only because no symmetry relates their sites."], "on_the_method": {"known_error": "None applies, since it gives no value."}}, "run_times": {"this_property": ["The learned potential PET-OMat, first guess at the structure, which DFT may not use (40 atoms): 10 s on 4 vCPUs (Intel Xeon).", "The learned potential PET-OMat, screening and relaxations of candidate slabs, 8 runs: from 8 s (at most 96 atoms) to 9.1 min (at most 200 atoms, 9 faces) on 16 vCPUs (AMD EPYC), summing to 22 min.", "r²SCAN+U single point, 2 runs (120 atoms, spin-polarised, cell with vacuum): 15 min (8 k-points) and 98 min (55 k-points) on 32 vCPUs.", "r²SCAN+U single point, 26 runs (spin-polarised): from 18 s (40 atoms, 36 k-points) to 24 min (240 atoms, 9 k-points, cell with vacuum) on 16 vCPUs, summing to 2.2 h.", "r²SCAN+U single point, 2 runs (240 atoms, 24 k-points, spin-polarised, cell with vacuum): 43 min to 1.7 h each on 32 vCPUs (Intel Xeon).", "r²SCAN+U relaxation in a fixed cell, 8 runs (spin-polarised, cell with vacuum): from 72 s (80 atoms, 8 k-points, 6 steps) to 11 min (160 atoms, 9 k-points, 7 steps) on 16 vCPUs (AMD EPYC), summing to 42 min.", "r²SCAN+U single point with band energies, 3 runs (spin-polarised, cell with vacuum): from 5.6 min (120 atoms, 12 k-points, bands at 18 k-points) to 11 min (160 atoms, 12 k-points, bands at 14 k-points) on 16 vCPUs (AMD EPYC), summing to 25 min.", "r²SCAN+U single point with band energies (40 atoms, 16 k-points, bands at 1 k-point, spin-polarised): 31 s on 4 vCPUs (AMD EPYC).", "r²SCAN+U single point with band energies (240 atoms, 9 k-points, bands at 14 k-points, spin-polarised, cell with vacuum): 22 min on 32 vCPUs (Intel Xeon).", "HSE06 single point with band energies (40 atoms, 16 k-points, bands at 1 k-point, spin-polarised): 3.1 min on 16 vCPUs (AMD EPYC).", "HSE06 single point, 3 runs (spin-polarised, cell with vacuum): from 5.3 min (80 atoms, 6 k-points) to 12 min (120 atoms, 4 k-points) on 16 vCPUs (AMD EPYC), summing to 29 min.", "HSE06 single point, out of memory (160 atoms, 4 k-points, spin-polarised, cell with vacuum): 97 s on 16 vCPUs (AMD EPYC).", "Together these used 218 vCPU-hours.", "These runs were for 7 cuts of its faces together."]}}